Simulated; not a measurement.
{"formula": "Hf3Fe2Rh", "space_group": "P4/mmm", "property": "Bader charges", "method": {"name": "r²SCAN, with Bader's analysis of the density", "program": "our DFT code", "known_error": "In our tests on over 100 crystals, our DFT code's and VASP's mean charges of an element differed by 0.01 e in the median, and by about 0.3 e at most, in perchlorates, where our DFT code's match a calculation with all the electrons."}, "notes": ["Sites are numbered by element in the order of the structure's list, and are given only where an element's atoms differ by 0.05 e or more.", "A Bader charge is not an oxidation state: in a salt it's usually smaller, and in an alloy it also counts how the atoms share the space.", "Our own script averages the atoms' charges, and gives any maximum of the density on a bond between two like atoms of a non-metal or metalloid to those atoms.", "Electrons between the atoms, as in an electride, count as an atom's unless the density has a maximum there.", "The values leave out spin–orbit coupling.", "The remaining notes are on the crystal's structure and ground state.", "r²SCAN puts the magnetic metals Cr, Fe and Co too low in energy beside many of their compounds, so one that has been made can seem unstable, most of all where that element is among its competing phases.", "r²SCAN can give a metal moments that are too large, or that the real one lacks, and can choose the wrong order."], "structure": {"cell": {"a": 3.175, "c": 9.603}, "sites": [["Hf", "1a", 0, 0, 0], ["Hf", "2g", 0, 0, 0.3234], ["Fe", "2h", 0.5, 0.5, 0.168], ["Rh", "1d", 0.5, 0.5, 0.5]], "relaxed_in": "r²SCAN", "starting_structure": "a calculated one from the Alexandria database"}, "values": {"mean_charges_e": {"Hf": 1.37, "Fe": -1.28, "Rh": -1.55}, "charges_of_unlike_sites_e": {"Hf1": 1.28, "Hf2": 1.41}, "mean_basin_volumes_Å3": {"Hf": 13.8, "Fe": 17.2, "Rh": 20.8}}, "ground_state": {"method": "r²SCAN", "program": "our DFT code", "energy_above_hull_meV_per_atom": 32, "magnetic_order": "ferromagnetic"}, "run_times": {"this_property": ["Our DFT code, r²SCAN single point with Bader charges (6 atoms, 968 k-points, spin-polarised): 87 s on 4 vCPUs (AMD EPYC)."]}}